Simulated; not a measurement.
{"formula": "RbY3F10", "space_group": "Fm-3m", "property": "lattice thermal conductivity", "of": {"temperature_K": 600}, "method": {"name": "the phonons' Boltzmann equation with three-phonon, four-phonon and isotope scattering, and wave-like tunnelling between branches, on forces from r²SCAN", "program": "The DFT code, phono3py 4.13 and FourPhonon 1.3, with our own scripts for the force constants", "known_error": "In our test of r²SCAN near 300 K on 7 crystals with such strongly damped phonons, it was typically a factor of 1.4 from the measured value, and mostly too low."}, "notes": ["The crystal is taken as perfectly ordered, and any mixing of its elements on one kind of site, as in a solid solution, would usually lower the conductivity, and greatly if their masses differ widely.", "The conductivity is a mean over directions, for the perfect lattice as it is at 0 K, whether or not that survives to this temperature.", "The force constants were fitted to the forces in 28 randomly displaced supercells, with Born charges found by perturbation theory with r²SCAN.", "The strongest bonds set the cubic forces' share, which says little of a loosely held atom.", "The carriers' medians are weighted by the heat that each mode carries, and that of the free path needn't be the product of the other two. These medians follow whichever modes still carry the heat, so more scattering can raise them.", "Branches are counted from the lowest at each wavevector.", "The phonons' mesh has 125 wavevectors, and a listed mode's share of the heat is that of all its equivalent wavevectors together. The modes nearest Γ also stand for the longer waves that the mesh misses, so their shares, and those of the lowest frequencies, depend on the mesh.", "Tunnelling between branches is in the conductivity, and is left out of the shares of the heat and of the medians.", "An element's sites are numbered in the order in which the structure lists them.", "Wavevectors q are in the reciprocal axes of the conventional cell.", "The remaining notes are on the crystal's structure and ground state.", "The gap of a halide in r²SCAN is typically 25 to 35% too narrow, by our tests."], "caution": "Some of these results are doubtful; see the notes after them.", "structure": {"cell": {"a": 11.589}, "sites": [["Rb", "8c", 0.25, 0.25, 0.25], ["Y", "24e", 0.2599, 0, 0], ["F", "32f", 0.3893, 0.3893, 0.3893], ["F", "48h", 0, 0.1655, 0.1655]], "relaxed_in": "r²SCAN", "starting_structure": "a calculated one from the Materials Cloud three-dimensional crystals database, as copied in the data set Massive Atomic Diversity"}, "values": {"conductivity_W_per_m_K": 1.8, "isotopically_pure_conductivity_W_per_m_K": 1.8, "conductivity_in_100_nm_grains_W_per_m_K": 1.6, "frequency_below_which_heat_is_carried_in_100_nm_grains_cm-1": {"50%": 56, "90%": 208}, "percent_of_heat_by_the_lowest_three_branches_in_100_nm_grains": 68, "lattice_thermal_diffusivity_mm2_per_s": 0.62, "isochoric_heat_capacity_MJ_per_m3_K": 2.87, "heat_carriers": {"median_free_path_nm": 18, "median_speed_km_per_s": 2.7, "median_lifetime_ps": 4.6, "percent_of_heat_capacity_that_carries_half_the_heat": 0.41}, "frequency_below_which_heat_is_carried_cm-1": {"50%": 55, "90%": 190}, "percent_of_heat_by_frequency_cm-1": {"0 to 50": 35, "50 to 75": 38, "75 to 100": 5, "100 to 125": 5, "125 to 150": 4, "150 to 175": 2, "175 to 200": 2, "200 to 225": 3, "225 to 250": 2, "over 250": 4}, "percent_of_heat_by_branch": {"1": 27, "2": 26, "3": 20, "4": 1, "5": 0, "6": 1, "7 to 84": 25}, "modes_that_carry_the_most_heat": [{"branch": 3, "at": "q = (1/5, 1/5, 1/5)", "equivalent_wavevectors": 8, "frequency_cm-1": 56, "speed_km_per_s": 5.0, "lifetime_ps": 4.7, "percent_of_heat": 12.0}, {"branch": 1, "at": "q = (1/5, 1/5, 1/5)", "equivalent_wavevectors": 8, "frequency_cm-1": 30, "speed_km_per_s": 2.8, "lifetime_ps": 12, "percent_of_heat": 10.3}, {"branch": 2, "at": "q = (1/5, 1/5, 1/5)", "equivalent_wavevectors": 8, "frequency_cm-1": 30, "speed_km_per_s": 2.8, "lifetime_ps": 12, "percent_of_heat": 10.3}, {"branch": 3, "at": "q = (2/5, 0, 0)", "equivalent_wavevectors": 6, "frequency_cm-1": 62, "speed_km_per_s": 4.6, "lifetime_ps": 5.2, "percent_of_heat": 8.0}, {"branch": 1, "at": "q = (2/5, 2/5, 0)", "equivalent_wavevectors": 12, "frequency_cm-1": 47, "speed_km_per_s": 2.5, "lifetime_ps": 7.0, "percent_of_heat": 5.1}, {"branch": 1, "at": "q = (2/5, 0, 0)", "equivalent_wavevectors": 6, "frequency_cm-1": 36, "speed_km_per_s": 2.9, "lifetime_ps": 8.1, "percent_of_heat": 4.9}, {"branch": 2, "at": "q = (2/5, 0, 0)", "equivalent_wavevectors": 6, "frequency_cm-1": 36, "speed_km_per_s": 2.9, "lifetime_ps": 8.1, "percent_of_heat": 4.9}, {"branch": 2, "at": "q = (3/5, 1/5, 1/5)", "equivalent_wavevectors": 24, "frequency_cm-1": 56, "speed_km_per_s": 2.4, "lifetime_ps": 3.9, "percent_of_heat": 4.7}], "heat_capacity_weighted_anharmonic_linewidth_percent_of_frequency": 6.2, "cubic_forces_at_classical_thermal_displacements_percent_of_harmonic": 25, "four_phonon_percent_of_heat_carrying_phonons_scattering": 14, "tunnelling_percent_of_conductivity": 33}, "ground_state": {"method": "r²SCAN", "program": "dft", "energy_above_hull_meV_per_atom": 0, "magnetic_order": "none"}, "notes_on_the_results": {"notes": ["The conductivity would be 12% higher without four-phonon scattering, and unchanged in the relaxation-time approximation.", "Our own correction for the longest sound waves, which phono3py's mesh samples poorly, gives 15% of the conductivity.", "The grains' walls are taken to scatter every phonon. The conductivity in grains includes 0.59 W/(m K) of tunnelling, which was calculated again with the walls' scattering added to the modes' widths.", "Tunnelling isn't calculated again for the mean values without four-phonon scattering and with one isotope of each element, but is held at 0.59 W/(m K).", "By the fitted force constants, the lowest optical mode at Γ is 74 cm⁻¹, with 59% of its kinetic energy on Y and 41% on F (36% on F2); and the lowest mode of the waves that double the cell, at L, is 60 cm⁻¹, moving the atoms mostly across the wavevector, with 44% of its kinetic energy on Rb, 33% on Y and 23% on F (13% on F2 and 10% on F1). A mode can be low because its atoms are heavy, so these shares needn't show which atom is held most loosely.", "At 600 K its phonons are strongly damped. Heat then also shifts their frequencies, which is left out, and can change the value by a third or more.", "A separate calculation of its harmonic spectrum, by frozen waves, found no imaginary mode at its own wavevectors."]}, "run_times": {"this_property": ["Drawing of randomly displaced supercells: 1 s on 4 vCPUs (AMD EPYC).", "r²SCAN single point, 32 runs: from 8 s (84 atoms, 4 k-points) to 43 s (140 atoms, 2×2×2 k-mesh) on 16 vCPUs, summing to 8.4 min.", "r²SCAN DFPT permittivity and Born charges with their ground state (28 atoms, 3×3×3 k-mesh, further k-points of its own for the field's response): 11 s on 16 vCPUs (AMD EPYC).", "phono3py and FourPhonon, phonon Boltzmann transport with three-phonon scattering and randomly sampled four-phonon processes, after a fit of force constants to given forces (28 atoms, 125 three-phonon q-points): 1.9 min on 16 vCPUs (AMD EPYC).", "Together these used 2.8 vCPU-hours."]}}